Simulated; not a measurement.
{"material": "an amorphous solid of 15.0% Ga, 20.0% Ge, 65.0% Se by atoms", "nominal_atomic_percent": {"Ga": 15.0, "Ge": 20.0, "Se": 65.0}, "how_its_cells_were_made": "A learned potential (a NEP) cooled 6 melts of about 100 atoms (starting temperature 1200 K) at 0.7 K/ps, under 0.3 GPa, and another, PET-MAD, annealed them. VASP, in r²SCAN+rVV10 without spin, then relaxed each glass's atoms and volume at 0 K. The melts were cooled under a load, which was chosen to bring six trial glasses near their measured densities. So fast a quench leaves more disorder than a real glass has, and the composition may really crystallise or unmix.", "cell": "Number 6 of 6. One cell's values scatter about the glass's.", "atoms_in_the_cell": {"Ga": 16, "Ge": 20, "Se": 66}, "structure": {"method": "A learned potential's quench, last relaxed in r²SCAN+rVV10 by our DFT code.", "cubic_cell_side_angstrom": 14.369, "positions_angstrom": {"Ga": [[7.38, 0.62, 2.87], [12.84, 9.61, 7.56], [6.81, 8.73, 7.63], [10.37, 0.83, 8.23], [14.05, 11.98, 1.45], [4.74, 12.03, 2.74], [13.88, 3.76, 2.08], [12.15, 0.49, 11.55], [2.64, 0.53, 8.99], [9.71, 7.02, 12.46], [12.04, 7.04, 4.62], [7.18, 4.88, 12.11], [1.2, 13.26, 12.47], [12.05, 11.96, 12.67], [1.58, 10.55, 4.33], [6.44, 0.64, 8.43]], "Ge": [[1.24, 6.11, 0.13], [8.47, 10.61, 3.23], [4.05, 10.43, 6.18], [6.27, 4.09, 3.21], [12.13, 10.95, 4.1], [13.02, 0.97, 0.03], [6.39, 7.53, 10.82], [8.26, 1.7, 6.19], [8.26, 6.95, 4.85], [11.13, 9.38, 0.88], [7.99, 2.74, 0.25], [2.57, 5.0, 3.15], [1.53, 3.4, 6.59], [11.3, 9.62, 10.16], [12.45, 3.19, 5.44], [3.42, 8.24, 8.73], [2.17, 6.65, 11.2], [13.86, 0.61, 7.32], [4.98, 14.04, 11.12], [4.13, 11.92, 14.11]], "Se": [[1.41, 10.54, 2.01], [10.15, 3.2, 13.68], [10.16, 5.83, 4.0], [8.37, 13.92, 7.37], [6.33, 10.75, 6.45], [2.81, 10.46, 8.26], [5.99, 2.15, 6.66], [10.16, 10.84, 11.84], [0.45, 1.67, 5.33], [9.97, 10.79, 5.08], [7.29, 8.53, 3.23], [13.59, 4.96, 0.08], [13.58, 5.04, 4.15], [3.0, 8.73, 4.95], [4.03, 8.29, 11.15], [12.27, 1.96, 2.01], [0.63, 14.03, 0.4], [10.1, 0.51, 10.52], [2.24, 11.19, 12.85], [1.05, 13.42, 8.08], [7.25, 7.25, 13.04], [12.37, 12.89, 2.85], [13.62, 12.88, 11.05], [9.24, 1.39, 4.11], [13.5, 2.22, 12.47], [4.99, 7.16, 7.42], [13.57, 2.33, 8.98], [9.39, 10.99, 1.07], [13.65, 9.5, 9.83], [1.53, 6.83, 8.94], [2.86, 5.02, 5.54], [9.76, 3.04, 7.46], [4.69, 5.64, 2.32], [11.18, 13.94, 13.76], [12.54, 8.89, 2.87], [3.31, 12.33, 4.86], [4.96, 10.22, 1.17], [10.73, 7.18, 0.25], [13.88, 11.13, 5.76], [3.93, 13.73, 1.25], [1.76, 2.93, 2.41], [6.45, 5.4, 9.91], [13.09, 10.36, 14.13], [6.81, 5.1, 5.33], [8.83, 7.67, 6.97], [13.16, 7.45, 6.61], [8.01, 0.44, 0.61], [1.53, 7.01, 2.32], [8.23, 4.36, 1.93], [5.87, 12.39, 12.52], [9.61, 4.53, 11.82], [10.75, 10.64, 8.12], [2.95, 2.82, 8.39], [6.07, 3.29, 13.41], [2.74, 0.64, 11.56], [0.77, 7.7, 12.78], [3.31, 5.03, 13.93], [6.55, 1.34, 10.7], [4.61, 13.38, 8.81], [2.63, 4.44, 11.73], [13.71, 4.21, 7.56], [10.55, 7.38, 10.31], [5.36, 1.92, 3.14], [7.13, 9.5, 9.89], [6.96, 12.57, 3.66], [11.86, 14.05, 6.7]]}}, "density": {"method": "The volume that VASP's r²SCAN+rVV10 gave after the learned potential's quench.", "known_error": "It was about 4% under the measured density in 32 chalcogenide glasses and films.", "g_per_cm3": 4.36}, "thermal_conductivity": {"method": "Calculated by the harmonic theory of Allen and Feldman, in r²SCAN+rVV10 without spin, by our plane-wave PAW DFT code. That relaxed the cell's atoms again at its volume, to 0.003 eV/Å, and found its force constants by perturbation theory, at 420 eV and Γ. They were interpolated to 4×4×4 wavevectors, with the long-ranged forces of the Born charges. A mode's diffusivity sums its couplings to the others by the heat flux, and we gave that sum's delta function a Gaussian's standard deviation of 0.44 meV, which is four spacings of the lower half of the modes. The modes have Bose–Einstein statistics, and the structure is frozen at every temperature. Anharmonicity, the long free paths of sound waves, any electrons' heat and a film's interfaces are left out.", "known_error": "It usually reads low, and it failed its check on changes. For about 35 chalcogenide glasses and films at room temperature, it gave a median of about 0.75 of the measured value, and 0.6 to 1.15 for eight in ten. Most bulk selenides read about 0.7, as did Ge₂Sb₂Te₅, the best-measured film, while one laboratory's films and two Te-rich glasses mostly read high. It followed the changes among bulk Ge–Ga–Se glasses, but among like tellurides it did worse than assuming none. Other temperatures are unchecked, and many such glasses soften or crystallise below 600 K.", "at_300_k_w_per_m_k": 0.178, "along_x_y_and_z_at_300_k_w_per_m_k": [0.182, 0.128, 0.225], "by_temperature_w_per_m_k": {"100 K": 0.155, "150 K": 0.168, "200 K": 0.173, "250 K": 0.176, "300 K": 0.178, "400 K": 0.18, "500 K": 0.181, "600 K": 0.181}}, "dielectric_response": {"method": "Perturbation theory in r²SCAN+rVV10 by our DFT code, on one shifted k-point, with the ions' part from the harmonic modes at Γ. One soft mode can dominate that part in a cell.", "known_error": "These weren't checked against measurements, and defect levels in a quenched cell's gap can inflate them. In 99 chalcogenide cells the electronic constant was a median 6% above that of a method in VASP, and the static one 9%.", "electronic_dielectric_constant": 6.26, "static_dielectric_constant": 9.58, "mean_born_charges_e": {"Ga": 2.41, "Ge": 2.46, "Se": -1.33}}, "run_times": ["r²SCAN+rVV10 relaxation, perturbation theory with a field and Allen–Feldman sums in our DFT code (102 atoms): 3,625 s on 16 vCPUs (AMD EPYC)."]}